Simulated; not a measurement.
{"formula": "Hf2ZrCo9", "space_group": "R-3m", "property": "magnetic ground state among collinear orders", "method": {"name": "r²SCAN", "program": "dft", "known_error": "On metals of V to Ni other than oxides and halides in our tests, it told rightly whether a magnet has a net moment or is an antiferromagnet in 82 of 96, made strong magnets' net moments 14% too large on average, and gave moments to 13 of 22 that have no magnetic order. Its competing phases and elements may have used any of our builds. Put on one zero, their energies agreed within 0.13 meV per atom in nine of ten, but about one magnetic run in fifty ended in another state."}, "notes": ["The moments are spins alone, and a site's is that within a sphere whose radius is about 0.4 of its atom's shortest bond.", "A label such as Co1 counts that element's sites, in the structure's order.", "The values with spin–orbit coupling rest on a further run, with no atom moved and the spins started along c. All the others leave it out.", "Moments that are too large can reverse the polarisation's sign, as they do in iron.", "r²SCAN puts the magnetic metals Cr, Fe and Co too low in energy beside many of their compounds, so one that has been made can seem unstable, most of all where that element is among its competing phases.", "In our tests r²SCAN made most magnetic metals' net moments too large, a few by over half. A weak moment can be several times too large, and even a large one may not be real."], "caution": "Some of these results are doubtful; see the notes after them.", "values": {"magnetic_order": "ferromagnetic", "kind_of_order_is_decided_in_this_method": true, "net_moment_μB_per_formula_unit": 11.13, "magnetisation_T": 0.82, "site_moments_μB": {"Hf": -0.32, "Zr": -0.38, "Co1": 1.51, "Co2": 1.66, "Co3": 1.53}, "spin_polarisation_at_fermi_level_percent": -51, "with_spin_orbit": {"sizes_of_spin_moments_μB": {"Hf": 0.32, "Zr": 0.38, "Co": {"from": 1.49, "to": 1.65}}, "net_spin_moment_μB_per_formula_unit": 11.02}, "without_it_on_the_same_k_points": {"sizes_of_spin_moments_μB": {"Hf": 0.33, "Zr": 0.39, "Co": {"from": 1.49, "to": 1.65}}, "net_spin_moment_μB_per_formula_unit": 11.01}, "list_of_orders": [{"order": "parallel spins", "energy_meV_per_magnetic_atom": 0}, {"order": "spins opposed in none of the Co2–Co3 pairs at 2.38 Å, none of the Co1–Co3 pairs at 2.40 Å and all of the Co2–Co3 pairs at 2.45 Å", "energy_meV_per_magnetic_atom": 33}, {"order": "spins opposed in none of the Co2–Co3 pairs at 2.38 Å, half of the Co1–Co3 pairs at 2.40 Å and all of the Co2–Co3 pairs at 2.45 Å", "energy_meV_per_magnetic_atom": 71}, {"order": "spins opposed in all of the Co2–Co3 pairs at 2.38 Å, none of the Co1–Co3 pairs at 2.40 Å and none of the Co2–Co3 pairs at 2.45 Å", "energy_meV_per_magnetic_atom": 72}]}, "structure": {"cell": {"a": 4.816, "c": 23.617}, "sites": [["Hf", "6c", 0, 0, 0.1405], ["Zr", "3a", 0, 0, 0], ["Co", "3b", 0, 0, 0.5], ["Co", "6c", 0, 0, 0.3312], ["Co", "18h", 0.1674, 0.8326, 0.2496]], "relaxed_in": "r²SCAN", "starting_structure": "a calculated one from the Alexandria database"}, "ground_state": {"method": "r²SCAN", "program": "dft", "energy_above_hull_meV_per_atom": 43}, "notes_on_the_results": {"notes": ["By their coarse meshes of k-points, the list's energies can be several meV off.", "The polarisation is averaged over about 0.1 eV, and is negative since it favours the minority spin.", "The opposed moments on Hf and Zr are too small to count in the order's name, and over 0.5 μB they would make it ferrimagnetic.", "This is the lowest state found from 15 collinear starts. The list's distances and energies, per Co, are from rougher runs with fewer k-points, on the structure relaxed from parallel spins. With the full k-points, and relaxed only where that promised a gain, the best other state lies 31 meV per Co higher. The list leaves out further states, from +73 up."]}}